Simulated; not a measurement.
{"formula": "FeF3", "space_group": "Pm-3m", "property": "band gap and magnetic moments under pressure", "method": {"name": "r²SCAN+U (U = 2.5 eV on Fe), from cells of slightly less and more volume with the shape and atoms relaxed, at 0 K", "program": "dft", "known_error": "In our tests of r²SCAN on nine mostly stiff crystals without moments, the gap's dE/d ln V was on average 1.0 eV from the measured one and its dE/dP 7 meV per GPa, though a soft crystal's error per GPa can be many times that, and those tests say nothing of a magnet's slopes."}, "notes": ["The remaining notes are on the crystal's structure and ground state.", "In our tests on five chlorides and bromides, the gap in r²SCAN with a U was up to 1.5 eV too narrow. We have tested no fluoride, whose gap may be several eV too narrow.", "r²SCAN+U can choose the wrong magnetic order, or give one to a crystal that really has none."], "caution": "Some of these results are doubtful; see the notes after them.", "values": {"gap_slope_with_pressure_meV_per_GPa": null, "gap_slope_with_log_volume_eV": null, "least_direct_gap_slope_with_log_volume_eV": null, "log_moment_slope_with_log_volume": 0.07, "hydrostatic_bulk_modulus_GPa": 115}, "measured": ["Measured on FeF3 (R-3c): bulk modulus 12 GPa (powder, high-pressure energy-dispersive X-ray diffraction)."], "structure": {"cell": {"a": 3.855}, "sites": [["Fe", "1a", 0, 0, 0], ["F", "3d", 0.5, 0, 0]], "relaxed_in": "r²SCAN+U (U = 2.5 eV on Fe)", "starting_structure": "a calculated one from the Materials Project"}, "ground_state": {"method": "r²SCAN+U", "program": "dft", "energy_above_hull_meV_per_atom": 9, "band_gap_eV": 4.29, "magnetic_order": "antiferromagnetic"}, "notes_on_the_results": {"notes": ["With 2% less and more volume (steps of 0.02 in ln V), and the shape and atoms relaxed, in the same magnetic order, the pressure changes by +2.40 and −2.19 GPa, which is a bulk modulus of 115 GPa.", "The r²SCAN+U gap changes by +16 meV when squeezed and by −25 meV when stretched. Those make no single slope. The squeezed side alone gives a dE/d ln V of −0.80 eV and the stretched side −1.24, and neither counts as a result.", "The least direct gap changes by +16 meV when squeezed and by −25 meV when stretched. Those make no single slope. The squeezed side alone gives a dE/d ln V of −0.80 eV and the stretched side −1.24, and neither counts as a result.", "The integral of the spin density's size, which is 1.14 μB per atom, changes by −0.14% when squeezed and by +0.13% when stretched, so d ln m/d ln V is 0.07.", "The remaining notes are on the crystal's structure and ground state.", "The crystal's relaxation began in space group P321 with 12 atoms in the primitive cell, and ended within 0.03 Å of the higher symmetry of space group Pm-3m.", "The crystal lies 9 meV per atom above another structure of this formula, a measured one (COD 1000476) in space group R-3c."]}, "run_times": {"this_property": ["r²SCAN+U relaxation in a fixed cell, 5 runs (24 atoms, 144 k-points, spin-polarised, 1 step): 17 to 19 s each on 16 vCPUs (AMD EPYC), summing to 92 s.", "r²SCAN+U single point, 3 runs (8 atoms, 7×7×7 k-mesh, spin-polarised): 6 to 9 s each on 4 vCPUs (AMD EPYC), summing to 24 s.", "r²SCAN+U single point with band energies, 3 runs (8 atoms, 7×7×7 k-mesh, spin-polarised): from 7 s (bands at 21 k-points) to 11 s (bands at 41 k-points) on 4 vCPUs (AMD EPYC), summing to 29 s.", "Together these used 28 vCPU-minutes."]}}